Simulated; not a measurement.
{"formula": "Ba2Pt3SnO12", "space_group": "Cm", "property": "relaxed structure and formation energy", "method": {"name": "r²SCAN", "program": "our DFT code", "known_error": "On oxides and halides in our tests, it missed measured formation enthalpies by 0.07 eV per atom and volumes by 1% on average. Its competing phases and elements may have used any of our builds. Put on one zero, their energies agreed within 0.13 meV per atom in nine of ten, but about one magnetic run in fifty ended in another state."}, "notes": ["A learned potential took the relaxation's first steps, and DFT finished it. No distortion of lower symmetry was looked for, except any that an order of spins or orbitals brings, so the crystal may be unstable against one.", "The values with spin–orbit coupling rest on a further run, with no atom moved and the spins started along c. All the others leave it out. In our tests on six compounds, our DFT code and VASP differed by 0.01 eV per atom on average in the coupling's effect on the formation energy.", "The hull is built from a list of measured and predicted phases of these elements, in the same method. Most of those were relaxed by a learned potential and then loosely by DFT, which in a few left the potential's cell as it was.", "In our tests the cohesive energies of 22 transition metals missed by 0.4 eV per atom on average, and a compound carries its elements' errors in proportion.", "A label such as Ba1 counts that element's sites, in the structure's order.", "The formation energy is relative to bcc Ba, fcc Pt, grey Sn and O₂ molecules.", "Our list of phases has no other structure of this formula, so none was compared.", "Without a U, r²SCAN can turn an insulating oxide or halide with moments into a metal.", "The magnetic orders were compared without spin–orbit coupling, which is strong on Pt, and can change which is lowest.", "r²SCAN can give a metal moments that are too large, or that the real one lacks, and can choose the wrong order."], "caution": "Some of these results are doubtful; see the notes after them.", "structure": {"cell": {"a": 12.334, "b": 7.1, "c": 7.151, "beta": 124.59}, "sites": [["Ba", "2a", 0, 0, 0], ["Ba", "2a", 0.2401, 0, 0.7241], ["Pt", "2a", 0.5878, 0, 0.3699], ["Pt", "4b", 0.337, 0.2507, 0.3651], ["Sn", "2a", 0.5903, 0, 0.8674], ["O", "2a", 0.2633, 0, 0.3264], ["O", "2a", 0.5025, 0, 0.041], ["O", "2a", 0.6801, 0, 0.7004], ["O", "2a", 0.9104, 0, 0.4088], ["O", "4b", 0.2016, 0.2887, 0.4216], ["O", "4b", 0.2097, 0.2703, 0.0338], ["O", "4b", 0.4539, 0.2142, 0.6963], ["O", "4b", 0.4725, 0.2105, 0.3116]], "relaxed_in": "r²SCAN", "before_relaxation": {"source": "a calculated one from the Alexandria database", "space_group": "R-3m", "cell": {"a": 7.199, "c": 17.714}, "sites": [["Ba", "6c", 0, 0, 0.38], ["Pt", "9d", 0.5, 0, 0.5], ["Sn", "3a", 0, 0, 0], ["O", "18h", 0.1432, 0.8568, 0.1818], ["O", "18h", 0.149, 0.851, 0.9452]]}}, "values": {"formation_energy_eV_per_atom": -1.276, "energy_above_hull_meV_per_atom": 121, "cohesive_energy_eV_per_atom": 4.52, "band_gap_eV": 0.0, "states_at_fermi_level_per_eV_per_atom": 0.26, "unenhanced_sommerfeld_coefficient_mJ_per_K2_per_mol_of_atoms": 0.62, "density_g_per_cm3": 7.54, "volume_Å3_per_atom": 14.32, "magnetic_order": "ferromagnetic", "kind_of_order_is_decided_in_this_method": false, "net_moment_μB_per_formula_unit": 4.0, "formation_energy_with_spin_orbit_eV_per_atom": -1.296, "band_gap_with_spin_orbit_eV": 0.0, "states_at_fermi_level_with_spin_orbit_per_eV_per_atom": 0.35, "dimensions_of_bonding": 3, "is_polar": true, "nearest_neighbours_Å": {"Pt–O": 1.93, "Sn–O": 2.04, "Ba–O": 2.7}, "neighbours": {"Ba1": "10 O at 2.72 to 3.31 Å [3 more O at 3.56 to 3.67 Å]", "Ba2": "9 O at 2.70 to 3.35 Å [4 more O at 3.57 to 3.61 Å]", "Pt1 and Pt2": "6 O at 1.93 to 1.97 Å [PtO₆ octahedron, angles 77 to 103°]", "Sn": "6 O (1 at 2.04, 3 at 2.06 and 2 at 2.07 Å) [SnO₆ octahedron, angles 80 to 104°]", "O1": "2 Pt at 1.95 Å (132° apart) and 2 Ba at 2.72 and 3.02 Å", "O2": "1 Pt at 1.96 Å, 1 Sn at 2.06 Å (Pt–O–Sn 128°) and 1 Ba at 2.70 Å", "O3": "1 Pt at 1.96 Å, 1 Sn at 2.04 Å (Pt–O–Sn 125°) and 1 Ba at 3.25 Å", "O4 and O8": "2 Pt at 1.93 to 1.94 Å (133° apart) and 1 Ba at 3.19 to 3.35 Å", "O5": "2 Pt at 1.94 and 1.95 Å (133° apart) and 1 Ba at 2.82 Å", "O6": "1 Pt at 1.97 Å, 1 Sn at 2.06 Å (Pt–O–Sn 125°) and 2 Ba at 3.11 and 3.12 Å", "O7": "1 Pt at 1.97 Å, 1 Sn at 2.07 Å (Pt–O–Sn 127°) and 2 Ba at 2.78 and 3.15 Å"}, "shortest_distances_of_other_pairs_Å": {"Pt–Pt": 3.54, "Pt–Sn": 3.54, "Ba–Pt": 3.83, "Ba–Sn": 3.83}, "lowest_mixture_of_other_formulas": [{"formula": "Ba2Pt7O18", "space_group": "P-1", "share_of_atoms": 0.6, "formation_energy_eV_per_atom": -1.025, "structure_is_by_analogy": true}, {"formula": "BaSnO3", "space_group": "Pm-3m", "share_of_atoms": 0.278, "formation_energy_eV_per_atom": -2.463, "structure_is_from": "the Materials Project"}, {"formula": "O2", "space_group": "C2/m", "share_of_atoms": 0.067, "formation_energy_eV_per_atom": -0.028, "structure_is_from": "the Materials Project"}, {"formula": "BaPtO3", "space_group": "P6_3cm", "share_of_atoms": 0.056, "formation_energy_eV_per_atom": -1.738, "structure_is_by_analogy": true}], "energy_above_that_mixture_meV_per_atom": 121}, "notes_on_the_results": {"notes": ["The states at the Fermi level are averaged over about 0.1 eV. Its bands overlap so little that this average may be what gives it most of them, so they and the Sommerfeld coefficient are only rough.", "The crystal's relaxation began in space group R-3m with 18 atoms in the primitive cell, and didn't keep that symmetry.", "Through its 10 O, Ba1 shares faces with 1 Ba and 2 Pt, edges with 1 Ba, 2 Pt and 2 Sn, and corners with 2 Ba, 5 Pt and 1 Sn. Through its 9 O, Ba2 shares faces with 1 Ba, 2 Pt and 1 Sn, an edge with 1 Ba, and corners with 2 Ba, 7 Pt and 2 Sn. Through its 6 O, Pt1 shares edges with 2 Ba, and corners with 4 Ba, 4 Pt (Pt–O–Pt 133°) and 2 Sn. Through its 6 O, Pt2 shares faces with 2 Ba, and corners with 4 Ba, 4 Pt (Pt–O–Pt 132 to 133°) and 2 Sn. Through its 6 O, Sn shares a face with 1 Ba, edges with 2 Ba, and corners with 3 Ba and 6 Pt.", "The magnetic order is undecided, since the lowest states are too close to rank with confidence.", "It has no gap, as the valence and conduction bands overlap, by at least 0.10 eV.", "With spin–orbit coupling it has no gap, as the valence and conduction bands, of both spins together, overlap by at least 0.09 eV. Without it there is none, as they overlap by at least 0.10 eV. The two overlaps come from different k-points, so a change in them needn't all be the coupling's."]}, "run_times": {"relaxation_and_ground_state": ["The learned potential PET-MAD, first guess at the structure, which DFT may not use (18 atoms): 14 s on 4 vCPUs (AMD EPYC).", "Our DFT code, r²SCAN single point, 4 runs (18 atoms): from 11 s (5×5×5 k-mesh, light settings) to 18 s (128 k-points, spin-polarised, light settings) on 4 vCPUs (AMD EPYC), summing to 60 s.", "Our DFT code, r²SCAN single point, 15 runs (spin-polarised): from 10 s (36 atoms, 64 k-points, light settings) to 2.2 min (36 atoms, 256 k-points) on 16 vCPUs (AMD EPYC), summing to 11 min.", "Our DFT code, r²SCAN relaxation, 5 runs (spin-polarised): from 19 s (18 atoms, 196 k-points, 5 steps) to 3.1 min (72 atoms, 48 k-points, 8 steps) on 16 vCPUs (AMD EPYC), summing to 7.2 min.", "Our DFT code, r²SCAN single point with band energies, 4 runs (18 atoms, 7×7×7 k-mesh, spin-polarised): from 53 s (bands at 11 k-points) to 92 s (bands at 242 k-points) on 16 vCPUs (AMD EPYC), summing to 4.3 min.", "Our DFT code, r²SCAN single point with density of states (18 atoms, 4×4×4 k-mesh, 8×8×8 k-mesh for the density of states, spin-polarised): 30 s on 16 vCPUs (AMD EPYC).", "Our DFT code, r²SCAN+SOC single point with density of states (18 atoms, 4×4×4 k-mesh, 8×8×8 k-mesh for the density of states): 2.9 min on 16 vCPUs (AMD EPYC).", "Our DFT code, r²SCAN+SOC single point with band energies (18 atoms, 4×4×4 k-mesh, bands at 19 k-points): 45 s on 16 vCPUs (AMD EPYC).", "Together these used 7.3 vCPU-hours."]}}